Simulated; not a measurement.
{"formula": "TiNbRhIr", "space_group": "I-4m2", "property": "relaxed structure and formation energy", "method": {"name": "r²SCAN", "program": "dft", "known_error": "On alloys and other crystals with few anions or none in our tests, it missed measured formation enthalpies by 0.05 eV per atom and volumes by 1.5% on average. Its competing phases and elements may have used any of our builds. Put on one zero, their energies agreed within 0.13 meV per atom in nine of ten, but about one magnetic run in fifty ended in another state."}, "notes": ["A learned potential took the relaxation's first steps, and DFT finished it. No distortion of lower symmetry was looked for, except any that an order of spins or orbitals brings, so the crystal may be unstable against one.", "The values with spin–orbit coupling rest on a further run, with no atom moved and the spins started along c. All the others leave it out.", "The hull is built from a list of measured and predicted phases of these elements, in the same method. Most of those were relaxed by a learned potential and then loosely by DFT, which in a few left the potential's cell as it was.", "In our tests the cohesive energies of 22 transition metals missed by 0.4 eV per atom on average, and a compound carries its elements' errors in proportion.", "The states at the Fermi level are averaged over about 0.1 eV.", "Our list of phases has no other structure of this formula, so none was compared."], "caution": "Some of these results are doubtful; see the notes after them.", "values": {"formation_energy_eV_per_atom": -0.657, "energy_above_hull_meV_per_atom": 93, "cohesive_energy_eV_per_atom": 6.58, "band_gap_eV": 0.0, "states_at_fermi_level_per_eV_per_atom": 0.91, "unenhanced_sommerfeld_coefficient_mJ_per_K2_per_mol_of_atoms": 2.14, "density_g_per_cm3": 11.78, "volume_Å3_per_atom": 15.36, "magnetic_order": "antiferromagnetic", "kind_of_order_is_decided_in_this_method": false, "net_moment_μB_per_formula_unit": 0.0, "formation_energy_with_spin_orbit_eV_per_atom": -0.657, "band_gap_with_spin_orbit_eV": 0.0, "states_at_fermi_level_with_spin_orbit_per_eV_per_atom": 0.9, "dimensions_of_bonding": 3, "is_polar": false, "nearest_neighbours_Å": {"Nb–Rh": 2.75, "Ti–Ir": 2.75, "Ti–Rh": 2.75}, "neighbours": {"Ti": "4 Rh at 2.75 Å, 4 Ir at 2.75 Å and 4 Nb at 2.89 Å [cuboctahedron]", "Nb": "4 Rh at 2.75 Å, 4 Ir at 2.75 Å and 4 Ti at 2.89 Å [cuboctahedron]", "Rh": "4 Ti at 2.75 Å, 4 Nb at 2.75 Å and 4 Ir at 2.89 Å [cuboctahedron]", "Ir": "4 Ti at 2.75 Å, 4 Nb at 2.75 Å and 4 Rh at 2.89 Å [cuboctahedron]"}, "lowest_mixture_of_other_formulas": [{"formula": "Ti5NbIr6", "space_group": "Immm", "share_of_atoms": 0.375, "formation_energy_eV_per_atom": -0.925, "structure_is_from": "Alexandria"}, {"formula": "Nb3Ir", "space_group": "Pm-3n", "share_of_atoms": 0.25, "formation_energy_eV_per_atom": -0.487, "structure_is_from": "the Materials Project"}, {"formula": "Ti3Rh5", "space_group": "Pbam", "share_of_atoms": 0.25, "formation_energy_eV_per_atom": -0.838, "structure_is_from": "the Materials Project"}, {"formula": "NbRh3", "space_group": "P6_3/mmc", "share_of_atoms": 0.125, "formation_energy_eV_per_atom": -0.582, "structure_is_from": "the Materials Project"}], "energy_above_that_mixture_meV_per_atom": 93}, "structure": {"cell": {"a": 4.094, "c": 7.33}, "sites": [["Ti", "2a", 0, 0, 0], ["Nb", "2b", 0, 0, 0.5], ["Rh", "2c", 0, 0.5, 0.25], ["Ir", "2d", 0, 0.5, 0.75]], "relaxed_in": "r²SCAN", "before_relaxation": {"source": "a calculated one from the Alexandria database", "space_group": "I-4m2", "cell": {"a": 4.1, "c": 7.439}, "sites": [["Ti", "2a", 0, 0, 0], ["Nb", "2b", 0, 0, 0.5], ["Rh", "2c", 0, 0.5, 0.25], ["Ir", "2d", 0, 0.5, 0.75]]}}, "notes_on_the_results": {"notes": ["The formation energy is relative to ω-Ti (lower in r²SCAN than its usual form), bcc Nb, fcc Rh and fcc Ir.", "The magnetic order is undecided, since the lowest states are too close to rank with confidence. DFT often gives a metal weak moments that the real one lacks, so this one's may not be real."]}, "run_times": {"relaxation_and_ground_state": ["The learned potential PET-MAD, first guess at the structure, which DFT may not use (4 atoms): 12 s on 4 vCPUs (Intel Xeon).", "r²SCAN single point, 12 runs: from 5 s (4 atoms, 600 k-points, light settings) to 32 s (8 atoms, 300 k-points, spin-polarised, light settings) on 4 vCPUs, summing to 2.9 min.", "r²SCAN single point (8 atoms, 1,728 k-points, spin-polarised): 47 s on 16 vCPUs (Intel Xeon).", "r²SCAN relaxation (4 atoms, 600 k-points, 5 steps): 9 s on 4 vCPUs (AMD EPYC).", "r²SCAN relaxation, 3 runs: from 15 s (4 atoms, 3,456 k-points, spin-polarised, 5 steps) to 34 s (8 atoms, 1,728 k-points, spin-polarised, 4 steps) on 16 vCPUs, summing to 70 s.", "r²SCAN single point with band energies (8 atoms, 1,728 k-points, bands at 186 k-points, spin-polarised): 25 s on 16 vCPUs (AMD EPYC).", "r²SCAN single point with density of states (8 atoms, 144 k-points, 1,152-point k-mesh for the density of states, spin-polarised): 21 s on 16 vCPUs (Intel Xeon).", "r²SCAN+SOC single point with density of states (8 atoms, 144 k-points, 1,152-point k-mesh for the density of states): 24 s on 16 vCPUs (AMD EPYC).", "Together these used 63 vCPU-minutes."]}}